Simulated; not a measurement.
{"property": "capture of carriers at a defect's level", "host": "monoclinic HfO₂", "formula": "HfO2", "space_group": "P2_1/c", "defect": "Ba on a site of Hf next to Zr on a site of Hf", "symbol": "Ba_Hf–Zr_Hf", "level": "(+1/0)", "series": ["Capture at the levels of Ba_Hf–Zr_Hf in monoclinic HfO₂", "Capture at the (+1/0) level of Ba_Hf in monoclinic HfO₂, alone and with a neighbouring defect", "Capture at the (+1/0) level of Zr_Hf in monoclinic HfO₂, alone and with a neighbouring defect"], "method": "Every value is calculated by DFT, and not measured, in our plane-wave PAW DFT code. Each is under its method's name: the screened hybrid HSE06; DD-r²SCAN, which is r²SCAN with a share of 1/ε∞ = 0.22 of unscreened exact exchange; the middle-range hybrid HISS; or plain r²SCAN, whose gap is too narrow. The cell has 144 sites, on r²SCAN's lattice, with one mean-value k-point and smooth cutoffs centred on 510 eV (HSE06 and HISS) and 540 eV (DD-r²SCAN and r²SCAN). Each charge's start came from a search of many sites, shapes and spins in r²SCAN and HSE06, on an earlier build. HSE06 relaxed those starts. To find two states that a downhill path joins, one charge's structure is then given the other charge and relaxed. Each method relaxed both states at those spins, and followed each along the line through the minima, with closed shells kept unpolarised. Lower electronic states were searched for at both minima's structures, and not at the other points. The points take a looser SCF tolerance than the default, which moved a test's energy by under 0.2 meV. Where the carrier leaves its orbital on the defect, the difference of the two curves is extended as a straight line. Levels have Kumagai and Oba's correction (Phys. Rev. B 89, 195205), and count from that method's own band edges. The ions beyond the cell are added, as a second vibration that a point charge displaces, to the relaxation energies, Huang–Rhys factors, light, barriers and cross-sections. Cross-sections follow Alkauskas, Yan and Van de Walle (Phys. Rev. B 90, 075202), on each method's anharmonic curves. All take HSE06's electron–phonon coupling with the bands within 26 meV of the edge, uncorrected for the cell's charge, and a point charge's Sommerfeld factor at HSE06's harmonic mean mass. That analysis is by our own code. There is no spin–orbit coupling, dispersion term, vibrational entropy or narrowing of the gap by vibrations.", "lab_check": {"result": "This kind missed most of the marks that were set before it was compared with measurements. Only its levels passed. The figures are HSE06's, mostly for Si, Ge and GaN, and no gate oxide or silicon nitride was checked.", "levels": "Passed in HSE06 and DD-r²SCAN, and missed in the other two. 55 of 57 were found, and missed by 0.13 eV on average (10% of the gap), and by up to 0.67. DD-r²SCAN's missed by 0.13, HISS's by 0.18 and r²SCAN's by 0.28. Differences within a host missed by 0.14 eV, which is 90% of their mean size, though those over 0.2 eV had the right sign in 93% of pairs. The only three in oxides (Ga₂O₃ and ZnO) were all about 0.4 eV too shallow (34 to 71% of their depth). HSE06's gaps of GaN and AlN are 8% too narrow, and the other hybrids' 5 to 16% too wide. Oxides' gaps may be further off.", "relaxation_energies": "Missed. 20 were too large by 0.17 eV on average (53% of the measured mean), as an offset and not a factor, and the other hybrids' were larger still. In GaN about 0.07 eV of that comes from how the measured ones are defined. Changes within a host were good to 28%, and those over 0.1 eV had the right sign in 96% of pairs. Ten phonon energies were 37% too low, largely as they leave out the ions beyond the cell.", "light": "Missed. All 16 energies were too low, by 0.45 eV on average (17%; DD-r²SCAN's missed by 12% and HISS's by 11%) and by up to 1.3 in ZnO, though changes over 0.2 eV within a host all had the right sign. Ten widths in GaN were within 11% on average, but their order was unreliable.", "cross_sections": "Missed badly. 30 of 44 got a value. The 16 that release under three times their relaxation energy were off by a median factor of 10, and by up to 10⁵. The other 14 were off by a median factor of about 6,000, and by up to 10¹⁰ or more, nearly all too low, as were all 7 at attractive centres.", "barriers": "Missed. The cross-sections' own had a value for only 11, which missed by 0.02 eV on average, or as much as their size. Of the 16 classical barriers on the curves, 8 were under 0.1 eV, and the rest were 0.12 to 2.3 eV. So a high barrier or a small cross-section here doesn't show that the real capture is slow."}, "known_error": "A random sample, of 69 levels of 25 defects, was repeated in HSE06 in a cell about twice as large, at one k-point. In gaps over 2 eV the levels moved by 0.3% of the gap on average, the relaxation energies by 1.5% of their mean and the barriers by 5% of theirs. In narrower gaps those were 1.3%, 7% and 27%, the last mostly in a few cases. Cross-sections typically moved under twofold, but at worst by over 10⁵ (in Ge). By the later, fuller set of those repeats, about one in nine distances between the minima, and one in seven Huang–Rhys factors, moved by 10% or more. Searching 26 crossings in all coordinates changed their barriers by about 20% of their mean, and lowered 5 by over 0.1 eV. In a small cell, VASP's HSE06 repeated 172 sums of the two relaxation energies to 0.3% of their mean in the wider gaps, and to 0.5% in the narrower. In one more it ended in another electronic state, and was 55% higher. A barrier that rests on an extended curve is rough. Searching 61 defects again, with three times the random moves, found a lower state at 7 of their 183 stable charges (4%).", "definitions": "Q is the mass-weighted distance along the straight line from the higher charge's minimum (x = 0) to the lower's (x = 1). A charge's relaxation energy is its energy at the other's structure above its own minimum. Its phonon energy is from the cell's curvature along Q about that minimum, and its Huang–Rhys factor counts the phonons in its relaxation. A barrier on the curves is the least classical energy at which the two states meet, with the carrier at its band's edge. Tunnelling or a crossing off the line can make a real activation energy far lower, and a repulsive centre's field adds to it. Marcus's is (released − λ)²/4λ, for the mean relaxation energy λ, where the two are within twofold. A capture is inverted if it releases more than the final charge's relaxation energy. Light's energies are vertical ones, between the level and that band's edge. They're given where they lie in the gap and both charges keep the carrier on the defect, and don't show that it glows. A width is at half height, for a Gaussian. It takes one vibration along the line for all those in the cell, and so is narrower than they would give wherever soft and stiff ones both take part. A cross-section is for direct capture by many phonons alone, into one final structure, and is the coefficient over √(3kT/m), with the density-of-states mass. It leaves out capture through excited or hydrogen-like states, other vibrations, Auger capture and light, so a real one can be far larger. The carrier is taken to be in its band, though many oxides trap holes by themselves. A host's atom between the sites, with an empty site beside it, has sometimes just swung aside by about 1 Å, with its bonds whole. A small v is a vacancy.", "notes_with_values_in_HSE06_unless_they_name_another_method": ["In this host HSE06 traps a hole with no defect, about 0.11 eV from its band's edge. So a defect binds one only by as much as its level is deeper than that.", "Some of these results are doubtful; see the notes after them."], "band_gap_eV": {"HSE06": 5.72, "DD-r²SCAN": 6.58, "HISS": 6.58, "r²SCAN": 4.59}, "level_above_valence_band_eV": {"HSE06": 0.67, "DD-r²SCAN": 1.13, "HISS": 1.15, "r²SCAN": 0.08}, "distance_between_the_minima_u½Å": {"HSE06": 2.72, "DD-r²SCAN": 2.68, "HISS": 2.69, "r²SCAN": 2.44}, "longest_move_of_an_atom_Å": {"HSE06": 0.31, "DD-r²SCAN": 0.3, "HISS": 0.3, "r²SCAN": 0.25}, "part_of_each_relaxation_energy_from_ions_beyond_the_cell_eV": 0.28, "states": [{"charge": 1, "net_spin_μB": 1, "structure_in_HSE06": "One O lies between the sites, with 1 O at 1.45 Å, 3 Hf at 2.08 to 2.82 Å and 1 Ba at 2.71 Å. One Ba lies 0.54 Å from a 7-fold site of Hf, with 8 O at 2.38 to 3.05 Å. One Zr lies on a 7-fold site of Hf, with 7 O at 2.06 to 2.21 Å. A 3-fold site of O is empty, 1.16 Å from the O, 1.57 Å from the Ba and 4.02 Å from the Zr.", "relaxation_is_a_rough_one_from_an_extended_curve_in": "HSE06, DD-r²SCAN and r²SCAN", "relaxation_energy_eV": {"HSE06": 1.06, "DD-r²SCAN": 1.24, "HISS": 1.34, "r²SCAN": 0.94}, "phonon_energy_meV": {"HSE06": 33, "DD-r²SCAN": 35, "HISS": 36, "r²SCAN": 26}, "Huang_Rhys_factor": {"HSE06": 27.0, "DD-r²SCAN": 31.0, "HISS": 33.0, "r²SCAN": 28.0}}, {"charge": 0, "net_spin_μB": 0, "structure_in_HSE06": "One O lies between the sites, with 1 O at 1.44 Å, 3 Hf at 2.08 to 2.81 Å and 1 Ba at 2.70 Å. One Ba lies 0.58 Å from a 7-fold site of Hf, with 8 O at 2.35 to 3.04 Å. One Zr lies on a 7-fold site of Hf, with 7 O at 1.93 to 2.28 Å. A 3-fold site of O is empty, 1.20 Å from the O, 1.53 Å from the Ba and 3.97 Å from the Zr.", "relaxation_energy_eV": {"HSE06": 1.45, "DD-r²SCAN": 1.46, "HISS": 1.51, "r²SCAN": 1.14}, "phonon_energy_meV": {"HSE06": 36, "DD-r²SCAN": 38, "HISS": 39, "r²SCAN": 34}, "Huang_Rhys_factor": {"HSE06": 36.0, "DD-r²SCAN": 35.0, "HISS": 35.0, "r²SCAN": 28.0}}], "electron_capture": {"reaction": "Ba_Hf–Zr_Hf(+1) + e⁻ → Ba_Hf–Zr_Hf(0)", "centre": "attractive", "energy_released_eV": {"HSE06": 5.05, "DD-r²SCAN": 5.45, "HISS": 5.43, "r²SCAN": 4.51}, "barrier_rests_on_an_extended_curve_in": "HSE06, DD-r²SCAN and r²SCAN", "barrier_on_the_curves_eV": {"DD-r²SCAN": "over 2.5", "HISS": "over 2.5"}, "Marcus's_barrier_eV": {"HSE06": "over 2.5", "DD-r²SCAN": "over 2.5", "HISS": "over 2.5", "r²SCAN": "over 2.5"}, "emitted_light_eV": {"HSE06": 3.6, "DD-r²SCAN": 3.99, "HISS": 3.92, "r²SCAN": 3.36}, "its_width_at_0_K_eV": {"HSE06": 0.63, "DD-r²SCAN": 0.61, "HISS": 0.62, "r²SCAN": 0.59}, "doubts_on_the_cross_section": "In HSE06 the capture releases over three times its relaxation energy, where one vibration gives far too little, and other routes usually take over. An attractive centre often captures much faster through its hydrogen-like states.", "direct_multiphonon_cross_section_at_300_K_cm²": {"HSE06": "under 1e-24", "DD-r²SCAN": "under 1e-24", "HISS": "under 1e-24", "r²SCAN": "under 1e-24"}, "in_HSE06": {"coupling_eV_per_u½Å": 0.0085, "coupling_taken_at": "Ba_Hf–Zr_Hf(+1)", "Sommerfeld_factor_at_300_K": 10.0}}, "hole_capture": {"reaction": "Ba_Hf–Zr_Hf(0) + h⁺ → Ba_Hf–Zr_Hf(+1)", "centre": "neutral", "energy_released_eV": {"HSE06": 0.67, "DD-r²SCAN": 1.13, "HISS": 1.15, "r²SCAN": 0.08}, "barrier_rests_on_an_extended_curve_in": "HSE06, DD-r²SCAN and r²SCAN", "barrier_on_the_curves_eV": {"HSE06": 0.05, "DD-r²SCAN": 0.0, "HISS": 0.01}, "Marcus's_barrier_eV": {"HSE06": 0.07, "DD-r²SCAN": 0.01, "HISS": 0.01, "r²SCAN": 0.22}, "absorbed_light_that_frees_the_carrier_eV": {"HSE06": 2.12, "DD-r²SCAN": 2.59, "HISS": 2.65, "r²SCAN": 1.22}, "doubts_on_the_cross_section": "A value over 1.4e-14 cm² passes what s-wave scattering allows at 300 K, so it only shows that the capture is very fast.", "direct_multiphonon_cross_section_at_300_K_cm²": {"HSE06": 1.6e-14, "DD-r²SCAN": 6.4e-14, "HISS": 5.3e-14, "r²SCAN": 2.5e-17}, "its_range_among_the_hybrids_in_decades": 0.6, "in_HSE06": {"coupling_eV_per_u½Å": 0.053, "coupling_taken_at": "Ba_Hf–Zr_Hf(+1)", "Sommerfeld_factor_at_300_K": 1.0, "coefficient_at_300_K_cm³_per_s": 1.1e-07, "cross_section_cm²": {"150 K": 1.8e-14, "450 K": 1.6e-14}, "its_activation_energy_near_300_K_eV": 0.0}}, "agreement_between_methods": {"the_level_lies": {"in the gap's lower half": "HSE06, DD-r²SCAN, HISS and r²SCAN"}, "the_lower_barrier_on_the_curves_is": {"the hole's": "HSE06, DD-r²SCAN, HISS and r²SCAN"}, "the_electron's_capture_is": {"inverted": "HSE06, DD-r²SCAN, HISS and r²SCAN"}, "the_hole's_capture_is": {"not inverted": "HSE06, DD-r²SCAN, HISS and r²SCAN"}, "range_of_λ_among_the_hybrids_as_percent_of_its_mean": 12}, "atoms_in_HSE06": {"orbital_that_takes_the_carrier": "By Löwdin's projections at x = 0.5 and one k-point, which can make like atoms differ, it has 54% on O4 (mostly p) and 17% on O3 (mostly p), and 2% on the half of the atoms that is furthest from the defect.", "bonds_and_near_distances_that_change_most_Å_from_+1_to_0": ["O3–O4 2.30 → 2.64", "Hf4–O4 2.255 → 2.055", "O4–Zr1 2.082 → 1.934", "O11–Ba1 3.391 → 3.508", "O7–Zr1 2.165 → 2.269", "O5–Zr1 2.105 → 2.187", "Hf3–O3 2.177 → 2.098"], "columns": "atom | place at x = 0, in Å from the defect's middle | move to x = 1, in Å | moments at x = 0 and 1, in μB | Bader charges likewise", "nearest_atoms": ["O1 | 0.79 -1.35 0.57 | 0.03 -0.02 0.01 | 0.00 0.00 | -0.77 -0.77", "Zr1 | 1.04 2.67 -0.51 | -0.14 -0.01 -0.02 | -0.01 0.00 | 2.70 2.69", "Ba1 | -1.55 -0.25 -0.24 | 0.01 -0.07 0.03 | 0.05 0.00 | 1.60 1.58", "O2 | 2.08 -1.39 1.21 | 0.03 0.00 0.00 | 0.00 0.00 | -0.74 -0.74", "O3 | -0.27 4.11 0.14 | 0.05 0.12 0.03 | 0.21 0.00 | -1.23 -1.35", "Hf1 | 0.93 -2.91 -0.81 | 0.01 0.00 0.00 | 0.00 0.00 | 2.73 2.73", "O4 | -0.94 2.04 -0.59 | 0.11 -0.19 -0.21 | 0.65 0.00 | -0.92 -1.32", "O5 | 2.54 3.76 -1.52 | -0.02 -0.01 -0.01 | 0.00 0.00 | -1.39 -1.41", "Hf2 | 0.45 -0.32 2.39 | 0.01 0.02 -0.01 | 0.00 0.00 | 2.72 2.71", "O6 | 1.51 1.15 0.93 | 0.00 -0.01 0.01 | 0.00 0.00 | -1.40 -1.41", "O7 | 2.06 3.68 1.11 | 0.00 0.00 0.02 | 0.00 0.00 | -1.40 -1.41", "O8 | 0.23 3.24 -2.44 | 0.00 0.03 -0.06 | 0.01 0.00 | -1.35 -1.35", "O9 | 1.96 1.04 -1.70 | 0.02 -0.01 -0.02 | 0.00 0.00 | -1.41 -1.41", "Hf3 | 0.43 4.74 2.10 | 0.00 0.01 -0.01 | 0.01 0.00 | 2.76 2.76", "O11 | -0.42 0.66 -3.30 | 0.02 -0.01 -0.08 | 0.01 0.00 | -1.37 -1.37", "Hf4 | -1.58 2.26 -2.74 | 0.04 -0.05 0.05 | 0.00 0.00 | 2.76 2.77"]}, "curves_in_HSE06": {"columns": "x | Q in u½Å | the cell's energy in eV above its own minimum, of Ba_Hf–Zr_Hf(+1) | of Ba_Hf–Zr_Hf(0). Brackets mark a point that the curve leaves out, as one charge's electrons are changing their state there or before it, and a dash one that wasn't obtained.", "points": ["-1.58 | -4.30 | 2.606 | (7.510)", "-1.17 | -3.18 | 1.405 | 5.447", "-0.77 | -2.10 | 0.605 | 3.665", "-0.39 | -1.06 | 0.151 | 2.251", "0.00 | 0.00 | 0.000 | 1.166", "0.25 | 0.68 | 0.058 | 0.654", "0.50 | 1.36 | 0.224 | 0.289", "0.75 | 2.04 | 0.460 | 0.072", "1.00 | 2.72 | (0.647) | 0.000", "1.35 | 3.67 | (0.814) | 0.137", "1.73 | 4.71 | (1.254) | 0.593", "2.13 | 5.80 | – | 1.389", "2.57 | 6.98 | – | 2.588"]}, "host_crystal": {"primitive_cell_Å": ["5.1136 0.0000 -0.0068", "0.0000 5.1816 0.0000", "-0.8647 0.0000 5.2237"], "supercell_matrix": [[-1, 2, -1], [1, 2, 1], [2, -1, -1]], "nearest_image_Å": 12.4, "means_over_directions_in_r²SCAN": {"optical_permittivity": 4.55, "static_permittivity": 17.6, "mean_longitudinal_optical_phonon_meV": 83}, "masses_of_one_band_and_valley_in_HSE06": {"electron": {"density_of_states": 1.6, "harmonic_mean": 1.3}, "hole": {"density_of_states": 3.1, "harmonic_mean": 2.7}}}, "notes_on_the_results": {"notes_with_values_in_HSE06_unless_they_name_another_method": ["The search for starts, in HSE06 or r²SCAN, met a state a little under its own lowest Ba_Hf–Zr_Hf(+1), at this charge or another, in which the host had rearranged further or another defect had formed. That state wasn't taken as a start."]}, "run_times": ["HSE06 relaxation and search for lower electronic states in our DFT code, 3 runs (144 atoms): 34 to 40 s each on one H100.", "HSE06 in our DFT code: both charges' relaxations, the points of both curves, and the searches for lower electronic states (144 atoms): 230 s on one H100.", "HSE06 relaxation of the perfect supercell, and band edges in the primitive cell, in our DFT code (144 atoms): 19 s on one H200.", "HSE06 electron–phonon couplings with the band edges in our DFT code (144 atoms): 126 s on one H100.", "DD-r²SCAN in our DFT code: both charges' relaxations, the points of both curves, and the searches for lower electronic states (144 atoms): 295 s on one H100.", "DD-r²SCAN relaxation of the perfect supercell, and band edges in the primitive cell, in our DFT code (144 atoms): 17 s on one H200.", "HISS in our DFT code: both charges' relaxations, the points of both curves, and the searches for lower electronic states (144 atoms): 308 s on one H100.", "HISS relaxation of the perfect supercell, and band edges in the primitive cell, in our DFT code (144 atoms): 49 s on one H200.", "r²SCAN in our DFT code: both charges' relaxations, the points of both curves, and the searches for lower electronic states (144 atoms): 1,199 s on 32 vCPUs (Intel Xeon 6975P-C).", "r²SCAN relaxation of the perfect supercell, and band edges in the primitive cell, in our DFT code (144 atoms): 20 s on 32 vCPUs (AMD EPYC)."]}